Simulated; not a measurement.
{"formula": "V4SiTe8", "space_group": "F-43m", "property": "band gap", "method": {"name": "HSE06, without phonons or spin–orbit coupling", "program": "dft", "known_error": "In our tests HSE06 and r²SCAN disagreed on which magnets are half-metals, as on Co₂MnSi and Co₂FeSi, and we have no test of one spin's gap against measurement."}, "notes": ["HSE06 exaggerates a metal's splitting of the spins, and can make a half-metal of one that really has no such gap, or no moments.", "The calculation keeps the crystal's symmetry, so it could miss a gap that needs orbitals or charges to order, or atoms to pair.", "The remaining notes are on the crystal's structure and ground state.", "r²SCAN+rVV10 can give a metal moments that are too large, or that the real one lacks, and can choose the wrong order."], "caution": "Some of these results are doubtful; see the notes after them.", "values": {"band_gap_eV": 0.0, "gap_of_one_spin_eV": 0.57}, "structure": {"cell": {"a": 11.057}, "sites": [["V", "16e", 0.3916, 0.3916, 0.3916], ["Si", "4a", 0, 0, 0], ["Te", "16e", 0.1356, 0.1356, 0.1356], ["Te", "16e", 0.6307, 0.6307, 0.6307]], "relaxed_in": "r²SCAN+rVV10", "starting_structure": "a calculated one, made by putting other elements into a structure from the Materials Project or the Crystallography Open Database and relaxing it with the learned potential PET-OMat"}, "ground_state": {"method": "r²SCAN+rVV10", "program": "dft", "energy_above_hull_meV_per_atom": 71, "band_gap_eV": 0.0, "band_gap_with_spin_orbit_eV": 0.0, "magnetic_order": "ferromagnetic"}, "notes_on_the_results": {"notes": ["The bands touch, cross or nearly do, so any gap is under 0.05 eV.", "The band edges aren't followed once the gap has closed, so how far the bands overlap or have crossed is unknown.", "It is a half-metal in HSE06: the majority spin has a gap of 0.57 eV, with the Fermi level about 0.3 eV above the gap's lower edge.", "HSE06's state is the lower of two that were found with the d or f orbitals filled differently, by 26 meV per atom.", "In r²SCAN+rVV10 it isn't a half-metal."]}, "run_times": {"this_property": ["HSE06 single point with band energies (13 atoms, 4×4×4 k-mesh, bands at 5 k-points, spin-polarised): 5.2 min on 16 vCPUs (AMD EPYC).", "HSE06 single point with band energies (13 atoms, 4×4×4 k-mesh, bands at 5 k-points, spin-polarised): 13 min on 32 vCPUs (AMD EPYC).", "PBEsol+U single point, 4 runs (13 atoms, 2×2×2 k-mesh, spin-polarised): 9 to 22 s each on 4 vCPUs (AMD EPYC), summing to 53 s.", "PBEsol+U search for the lowest filling of the orbitals (13 atoms, 2×2×2 k-mesh, spin-polarised, light settings): 8 s on 4 vCPUs (AMD EPYC).", "Together these used 8.2 vCPU-hours."]}}